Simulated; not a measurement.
{"title": "Electromigration: the electrons' wind on dissolved Cu as it jumps into a vacancy of Nb", "method": "Plane-wave PAW DFT, at 570 eV with a Fermi–Dirac smearing of 0.1 eV and no spin–orbit coupling, in a cell of 64 sites at the cold lattice. r²SCAN relaxed this named jump's ends, from shaken starts, and its path, by a nudged elastic band of five images, and searched its start and top for lower electronic states. Other routes through the crystal weren't searched here. On a spline through that band, and with no further relaxation, 11 images (half of them by symmetry) gave self-consistent Hamiltonians on 5×5×5 k-points, which the program projected on s, p and d orbitals on 2×2×2. The highest energy is that of a parabola through the top three. The wind is from our own script, and not from that program. It sets each Hamiltonian into the infinite crystal, solves for the scattered waves at the Fermi level (broadened by 0.06 eV) to all orders, fills them as a current would with one relaxation time for all, and sums their work on the atom and its yielding neighbours. Between images it interpolates the Hamiltonians by a cubic, and takes more points of that wherever the force peaks. PBEsol, RPBE and LAK take the same path, scaled to each one's own volume of the crystal, and start from the same spin state. This is a jump in the bulk, whereas atoms in a thin line mostly move along its boundaries and faces. LAK's energies aren't given.", "our tests": "From cells of 64 sites to ones of 108 or 125, r²SCAN's K changed by 1 to 11% for the own atoms of Al, Cu and Mo, by 9 µΩ·cm (over half of a value near zero) for Rh's, and by 40% for Ni in NiAl. From about 100 sites to twice as many, it changed by 7% for that jump and by 4% for one of Al in CuAl2. Twice as many images changed it by 2% or less for Mn in Cu and Nb in Al3Nb, by 3 and 12 µΩ·cm (17% and nearly all, of values near zero) for Ir in IrAl and Rh in RhSi, and by 6 to 48% for Co in Cu, Rh, Ir, W and Co2Si, whose electronic state seems to switch on the way. A band of 11 images changed it by at most 5% in five crooked jumps, and twice the broadening raised Mo's by 11%. On unrelaxed jumps in PBEsol, a rough second route through the program's own linear response gave the force at the top within about 15% in Cu and Al and 35% in Mo. The single relaxation time is untested, and matters most where electrons and holes nearly cancel.", "lab check": "This method missed its lab check. Against 14 firmly measured effective charges times resistivities, nearly all in noble or simple metals, the main method had the wrong sign in 1 (sodium, whose cold cell distorted), and erred by a factor of 1.7 on average, with a wrong sign counted as tenfold. Against 14 less certain ones it had the wrong sign in 4, and the factor was 3.3. In transition metals its sign was wrong in 3 of 4. Most measurements include the direct force, and laboratories differ severalfold. We found none for Ru, Mo, Rh, Ir, W or a compound.", "host": {"formula": "Nb", "structure": "bcc", "space group": "Im-3m (229)", "a, b and c in r²SCAN, Å": [3.304, 3.304, 3.304]}, "jump": {"sites": "from the Nb site to another", "length, Å": 2.86, "in units of a, b and c": [0.5, 0.5, 0.5]}, "result": {"about": "K is the current's work over the whole jump, divided by the jump's length, the charge e and the current density. It's negative where the atom is pushed along the electrons' flow, towards the anode, and K over the metal's resistivity is the wind's part of this jump's effective charge Z*. The field's direct force isn't in it. An element's measured Z* combines all the jumps that carry it through the crystal, and a solute's also has the flow of vacancies around it.", "the wind's coefficient K, in µΩ·cm, for a current along the jump": {"r²SCAN": 45, "PBEsol": 38, "RPBE": 43, "LAK": 54}, "K with the Fermi level 0.05 eV lower and higher, in r²SCAN": [47, 44], "direction": "As calculated, with the current along the jump, the wind pushes it against the electrons' flow in each method, and their range is 36% of their mean. K's real sign may be the opposite, since this method often had the wrong sign against the few, uncertain measurements in transition metals.", "the size of its mean force at 10 MA/cm², in r²SCAN, eV/µm": 0.045, "the highest energy over the start, with no current, eV": {"r²SCAN": 0.93, "PBEsol": 0.89, "RPBE": 0.78}, "rates": {"about": "The common logarithm of (kT/h) exp(−E/kT), per second, for this jump once the vacancy is there, with the highest energy as E. The prefactor is assumed, so it may be a power of ten or two off. In our tests, larger cells changed such barriers by up to 7%, or by up to about 2.5 powers of ten at 105 °C.", "105 °C": {"r²SCAN": 0.5, "PBEsol": 1.0, "RPBE": 2.5}, "400 °C": {"r²SCAN": 6.2, "PBEsol": 6.5, "RPBE": 7.3}}}, "along the path, in r²SCAN": {"the atom's progress along the jump at each image, Å": [-0.05, 0.21, 0.5, 0.8, 1.12, 1.43, 1.74, 2.06, 2.36, 2.65, 2.91], "energy at each image, eV": [0.0, 0.11, 0.35, 0.63, 0.85, 0.93, 0.85, 0.63, 0.35, 0.11, 0.0], "K in each stretch between images, µΩ·cm": [20, 41, 65, 56, 31, 31, 56, 65, 41, 20], "its nearest atoms in r²SCAN, Å": {"at the start": ["3 Nb at 2.81", "1 Nb at 2.84", "2 Nb at 2.87", "1 Nb at 2.88", "3 Nb at 3.18", "2 Nb at 3.26", "1 Nb at 3.27"], "at the top": ["6 Nb at 2.75"]}, "the whole defect's resistivity, µΩ·cm per at.%": {"by our script, with Ziman's formula, along the jump": {"at the start": 8.51, "at the middle image": 8.97}, "at the start, as a mean over directions": {"by that formula": 8.52, "by the program's own solver, in r²SCAN": 8.41}}}, "series": ["The electrons' wind on dissolved Cu in conductors for wiring", "The electrons' wind on atoms that jump 2.86 Å into a vacancy of Nb"], "structures, in r²SCAN": {"crystal": {"primitive vectors, Å": [[-1.6522, 1.6522, 1.6522], [1.6522, -1.6522, 1.6522], [1.6522, 1.6522, -1.6522]], "atoms, Å": ["Nb 0 0 0"], "supercell, in primitive vectors": [[4, 0, 0], [0, 4, 0], [0, 0, 4]]}, "the jump's two sites, Å": [[0.0, 0.0, 0.0], [1.6522, 1.6522, 1.6522]], "the atom and its nearest at the start, from its first site": ["Cu -0.029 -0.029 -0.027", "Nb 1.625 -1.633 -1.637", "Nb -1.637 -1.635 1.629", "Nb -1.635 1.623 -1.638", "Nb -1.67 -1.669 -1.669", "Nb 1.627 -1.691 1.629", "Nb -1.693 1.627 1.628", "Nb 1.627 1.629 -1.694", "Nb 3.143 0.114 0.117", "Nb 0.112 3.146 0.113", "Nb 0.111 0.11 3.15", "Nb -3.288 -0.015 -0.016", "Nb -0.013 -3.289 -0.014", "Nb -0.016 -0.016 -3.294"], "the atom and its nearest at the top, from its first site": ["Cu 0.826 0.826 0.826", "Nb 1.606 -1.69 1.607", "Nb 0.047 3.343 0.045", "Nb 3.347 0.049 0.048", "Nb -1.695 1.604 1.605", "Nb 1.609 1.607 -1.696", "Nb 0.044 0.045 3.349", "Nb 0.049 3.196 3.196", "Nb 1.603 -1.543 -1.544", "Nb -1.546 1.6 -1.546", "Nb 3.198 0.052 3.198", "Nb -1.55 -1.549 1.605", "Nb 3.202 3.201 0.048", "Nb 3.238 3.236 3.232", "Nb -1.586 -1.584 -1.579", "Nb 1.633 4.994 1.634", "Nb 0.019 -3.342 0.018", "Nb 1.637 1.636 4.996", "Nb 0.015 0.016 -3.343", "Nb -3.344 0.016 0.014", "Nb 4.997 1.636 1.638"]}, "run_times": ["r²SCAN relaxation of the perfect crystal (1 atoms): 4 s on 8 vCPUs (AMD EPYC).", "r²SCAN relaxations and nudged elastic band in the DFT code (63 atoms): 4,942 s on 16 vCPUs (Intel Xeon 6975P-C).", "r²SCAN single points along a jump, with their models in local orbitals, in the DFT code (63 atoms): 807 s on 16 vCPUs (AMD EPYC).", "PBEsol stresses of the perfect crystal, for its volume, in the DFT code (1 atoms): 7 s on 8 vCPUs (AMD EPYC).", "PBEsol single points along a jump, with their models in local orbitals, in the DFT code (63 atoms): 942 s on 16 vCPUs (AMD EPYC).", "RPBE stresses of the perfect crystal, for its volume, in the DFT code (1 atoms): 7 s on 8 vCPUs (AMD EPYC).", "RPBE single points along a jump, with their models in local orbitals, in the DFT code (63 atoms): 1,129 s on 16 vCPUs (Intel Xeon 6975P-C).", "LAK stresses of the perfect crystal, for its volume, in the DFT code (1 atoms): 10 s on 8 vCPUs (AMD EPYC).", "LAK single points along a jump, with their models in local orbitals, in the DFT code (63 atoms): 2,122 s on 16 vCPUs (Intel Xeon).", "r²SCAN residual resistivity in the DFT code (63 atoms): 87 s on 16 vCPUs (AMD EPYC)."]}